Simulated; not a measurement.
{"formula": "K3Sm2ErS6", "space_group": "C2/m", "property": "Bader charges", "method": {"name": "r²SCAN+rVV10, with Bader's analysis of the density", "program": "our DFT code", "known_error": "In our tests on ten compounds of lanthanides with 4f in the core, our DFT code's charge on the lanthanide was 0.03 to 0.08 e higher than VASP's, and no other element's differed by more."}, "notes": ["A Bader charge is not an oxidation state: in a salt it's usually smaller, and in an alloy it also counts how the atoms share the space.", "Our own script averages the atoms' charges, and gives any maximum of the density on a bond between two like atoms of a non-metal or metalloid to those atoms.", "The remaining notes are on the crystal's structure and ground state.", "Sm and Er are calculated as trivalent, with their 4f electrons held in the core, so those moments and levels are left out. Their PAW files are pslibrary's, regenerated with an added f projector that was set by agreement with VASP.", "Sm's empty 4f level may really lie below the conduction band, and narrow the gap.", "The gap in r²SCAN+rVV10 is usually too narrow, unless a real 4f level lies inside it."], "structure": {"cell": {"a": 7.043, "b": 12.201, "c": 7.644, "beta": 107.9}, "sites": [["K", "2a", 0, 0, 0], ["K", "4g", 0, 0.3322, 0], ["Sm", "4h", 0, 0.1665, 0.5], ["Er", "2d", 0, 0.5, 0.5], ["S", "4i", 0.2432, 0, 0.7064], ["S", "8j", 0.2316, 0.3371, 0.7062]], "relaxed_in": "r²SCAN+rVV10", "starting_structure": "a calculated one from the Alexandria database"}, "values": {"mean_charges_e": {"K": 0.8, "Sm": 1.95, "Er": 1.98, "S": -1.38}, "mean_basin_volumes_Å3": {"K": 20.7, "Sm": 17.8, "Er": 15.0, "S": 33.3}}, "ground_state": {"method": "r²SCAN+rVV10", "program": "our DFT code", "energy_above_hull_meV_per_atom": 3, "magnetic_order_without_4f_moments": "none"}, "run_times": {"this_property": ["Our DFT code, r²SCAN+rVV10 single point with Bader charges (12 atoms, 135 k-points): 18 s on 16 vCPUs (AMD EPYC)."]}}